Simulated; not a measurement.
{"formula": "Ag5Au2Sn", "space_group": "Pbam", "property": "optical response and colour of a metal", "method": {"name": "r²SCAN", "program": "dft", "known_error": "In our tests on 21 metals, its reflectance near 633 nm missed the measured one by 4 percentage points in the median, but by 19 to 28 in copper, TiN and AuAl₂, and in an earlier test by 38 in VN."}, "notes": ["The spectrum is that of independent particles, without local fields or spin–orbit coupling. The free electrons' damping isn't calculated, but taken as 0.1 eV. The transitions between bands are smeared by 0.1 eV, and their lifetimes, which would smooth peaks and dips, are left out.", "A reflectance is a flat surface's at normal incidence, and the colour is that of its mirror reflection in daylight. They and ε are means over polarisations. The film is free-standing and has that mean ε, and the sunlight is AM1.5G. The sphere is far smaller than the wavelength, and a value for a range is a mean over photon energy.", "r²SCAN puts the filled d bands of Ag and Au too high, so any transitions from them begin too low, in a true metal by some tenths of an eV.", "The lowest plasmon is taken as the first energy at which ε₁ rises through zero with an ε₂ under 2, or under 5 if that zero is sharp."], "values": {"unscreened_plasma_energy_of_free_electrons_eV": 6.38, "least_unscreened_plasma_energy_over_polarisations_eV": 6.11, "polarisation_of_plasmon_and_onset": "along c", "lowest_plasmon_eV": null, "interband_onset_eV": null, "reflectance_percent": {"450 nm": 73, "550 nm": 78, "633 nm": 78, "650 nm": 78}, "permittivity_at_633_nm": {"ε1": -18, "ε2": 13}, "interband_ε2": {"0.5 eV": 129, "0.75 eV": 63, "1 eV": 35, "1.25 eV": 23, "1.5 eV": 17, "2 eV": 12, "3 eV": 4.2, "5 eV": 4.2}, "plasmonic_quality_−ε1/ε2_at_633_nm": 1.4, "colour_CIELAB": {"L*": 91, "a*": -2, "b*": 4, "C*": 4}, "sunlight_absorbed_by_an_opaque_piece_percent": 20, "daylight_through_a_10_nm_film_percent": 30, "width_of_hyperbolic_range_eV": 0.0, "absorption_of_a_small_sphere_in_water_um2_per_um3": {"400 to 700 nm": 21, "700 to 1350 nm": 2.4}, "mean_interband_ε2_from_800_to_2500_nm": 46}, "structure": {"cell": {"a": 5.873, "b": 11.807, "c": 4.162}, "sites": [["Ag", "2a", 0, 0, 0], ["Ag", "4g", 0.0207, 0.2491, 0], ["Ag", "4h", 0.2299, 0.8702, 0.5], ["Au", "4h", 0.2397, 0.6249, 0.5], ["Sn", "2c", 0, 0.5, 0]], "relaxed_in": "r²SCAN", "starting_structure": "a calculated one from the Alexandria database"}, "ground_state": {"method": "r²SCAN", "program": "dft", "energy_above_hull_meV_per_atom": 26, "magnetic_order": "none"}, "notes_on_the_results": {"notes": ["The free electrons' plasma energy is 6.38 eV (6.1 along a, 6.1 along b and 6.9 along c). The plasmon is given for light polarised along c, where the crystal conducts best. That polarisation's ε₁ first rises through zero at 7.77 eV, but with an ε₂ of 2.5 that is too damped to count as a plasmon. With such a loss a zero counts only if its width is under a fifth of its energy, and this one's width is 6.13 eV. That polarisation has no plasmon up to 22 eV.", "For light polarised along c, the ε₂ of the transitions between bands is already over 1 at 0.3 eV, the lowest energy that is looked at, so no onset is given.", "At 633 nm, depending on the polarisation, it reflects 77% along a, 77% along b and 79% along c, a contrast of 2 points.", "The absorption of a small sphere of it in water has no strong, clear peak between 0.5 and 5 eV, but rises to 97 μm² per μm³ by 5 eV. The sphere's plasmon needs ε₁ near −3.5 and a small ε₂.", "From 7.50 eV to 7.76 eV, ε₁ is negative for one polarisation and positive for another. But to count as hyperbolic it has to be larger in size than ε₂ in both, and no such range is 0.05 eV wide. Within that stretch it comes nearest at 7.64 eV, where ε is 0.03 + 2.6i along a, 0.07 + 2.7i along b and −0.07 + 2.6i along c."]}, "run_times": {"this_property": ["r²SCAN single point with independent-particle optics (16 atoms, 216 k-points, 108-point k-mesh for the optics, 235 bands, k·p interpolation between the k-points): 6.2 min on 4 vCPUs (Intel Xeon)."]}}